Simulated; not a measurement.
{"formula": "CaRu4As12", "space_group": "Im-3", "property": "relaxed structure and formation energy", "method": {"name": "r²SCAN", "program": "dft", "known_error": "On compounds other than oxides and halides in our tests, it missed measured formation enthalpies by 0.06 eV per atom and volumes by 1.6% on average. Its competing phases and elements may have used any of our builds. Put on one zero, their energies agreed within 0.13 meV per atom in nine of ten, but about one magnetic run in fifty ended in another state."}, "notes": ["A learned potential took the relaxation's first steps, and DFT finished it. No distortion of lower symmetry was looked for, except any that an order of spins or orbitals brings, so the crystal may be unstable against one.", "The hull is built from a list of measured and predicted phases of these elements, in the same method. Most of those were relaxed by a learned potential and then loosely by DFT, which in a few left the potential's cell as it was.", "In our tests the cohesive energies of 22 transition metals missed by 0.4 eV per atom on average, and a compound carries its elements' errors in proportion.", "The states at the Fermi level are averaged over about 0.1 eV.", "The formation energy is relative to fcc Ca, hcp Ru and black As (not its usual form).", "Our list of phases has no other structure of this formula, so none was compared."], "values": {"formation_energy_eV_per_atom": -0.454, "energy_above_hull_meV_per_atom": 23, "cohesive_energy_eV_per_atom": 4.08, "band_gap_eV": 0.0, "states_at_fermi_level_per_eV_per_atom": 0.32, "unenhanced_sommerfeld_coefficient_mJ_per_K2_per_mol_of_atoms": 0.74, "density_g_per_cm3": 7.18, "volume_Å3_per_atom": 18.26, "magnetic_order": "none", "dimensions_of_bonding": 3, "is_polar": false, "nearest_neighbours_Å": {"Ru–As": 2.46, "Ca–As": 3.25}, "neighbours": {"Ca": "12 As at 3.25 Å [distorted CaAs₁₂ icosahedron]", "Ru": "6 As at 2.46 Å [RuAs₆ octahedron, angles 83 to 97°]", "As": "2 Ru at 2.46 Å, 2 As at 2.54 and 2.55 Å and 1 Ca at 3.25 Å"}, "shortest_distances_of_other_pairs_Å": {"Ca–Ru": 3.69}, "lowest_mixture_of_other_formulas": [{"formula": "RuAs2", "space_group": "Pnnm", "share_of_atoms": 0.706, "formation_energy_eV_per_atom": -0.451, "structure_is_from": "the Materials Project"}, {"formula": "CaAs3", "space_group": "P-1", "share_of_atoms": 0.235, "formation_energy_eV_per_atom": -0.675, "structure_is_from": "the Materials Project"}, {"formula": "As", "share_of_atoms": 0.059}], "energy_above_that_mixture_meV_per_atom": 23}, "structure": {"cell": {"a": 8.532}, "sites": [["Ca", "2a", 0, 0, 0], ["Ru", "8c", 0.25, 0.25, 0.25], ["As", "24g", 0, 0.1492, 0.351]], "relaxed_in": "r²SCAN", "before_relaxation": {"source": "a calculated one from the Alexandria database", "space_group": "Im-3", "cell": {"a": 8.601}, "sites": [["Ca", "2a", 0, 0, 0], ["Ru", "8c", 0.25, 0.25, 0.25], ["As", "24g", 0, 0.15, 0.3507]]}}, "notes_on_the_results": {"notes": ["Through its 12 As, Ca shares faces with 8 Ru. Through its 6 As, Ru shares faces with 2 Ca, and corners with 6 Ru (Ru–As–Ru 121°).", "The relaxed crystal is itself among the listed phases, one from Alexandria.", "No lower state came from starting with parallel or opposed spins."]}, "run_times": {"relaxation_and_ground_state": ["The learned potential PET-MAD, first guess at the structure, which DFT may not use (17 atoms): 16 s on 4 vCPUs (AMD EPYC).", "r²SCAN single point, 8 runs: from 6 s (17 atoms, 3×3×3 k-mesh, spin-polarised) to 55 s (34 atoms, 54 k-points, spin-polarised, light settings) on 4 vCPUs, summing to 3.1 min.", "r²SCAN single point (17 atoms, 256 k-points): 6 s on 16 vCPUs (AMD EPYC).", "r²SCAN relaxation (17 atoms, 5×5×5 k-mesh, 5 steps): 7 s on 16 vCPUs (AMD EPYC).", "r²SCAN single point with band energies (17 atoms, 6×6×6 k-mesh, bands at 59 k-points): 24 s on 4 vCPUs (Intel Xeon 6975P-C).", "Together these used 19 vCPU-minutes."]}}